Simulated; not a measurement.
{"formula": "RbIF4", "space_group": "C2/c", "property": "effective masses", "method": {"name": "r²SCAN without spin–orbit coupling or phonons, as the bare bands' conductivity masses, averaged over each edge's carriers at 300 K", "program": "The DFT code and BoltzTraP2 26.3.1", "known_error": "We have no test on bands as narrow as its holes', whose masses depend strongly on the functional, and whose real carriers often hop as small polarons, while in our tests the electrons' masses of 12 semiconductors were 8% off HSE06's."}, "notes": ["A carrier's mass is the harmonic mean over directions.", "The distance to the next band is the least at one k-point, among the states within 0.1 eV of the edge.", "Spin–orbit coupling on its heavy atoms can change the masses markedly.", "Values are capped at 50 mₑ. A heavier mass is only rough, and the interpolation's noise can make it far too light.", "Coordinates of k are in the reciprocal axes of the conventional cell.", "The remaining notes are on the crystal's structure and ground state.", "The gap of a halide in r²SCAN is typically 25 to 35% too narrow, by our tests."], "caution": "The crystal's structure or ground state is in some doubt; see the notes after the results.", "values": {"electron_mass_mₑ": 2.5, "electron_masses_by_direction_mₑ": {"at 8° from the normal to the bc plane": 1.4, "at 8° from c": 3.3, "along b": 4.5}, "electron_density_of_states_mass_mₑ": 2.5, "effective_density_of_conduction_states_at_300_K_per_cm3": 9.7e+19, "conduction_bottom_at": "zone-boundary point k = (1, 0, 0)", "distance_to_the_next_conduction_band_eV": 0.11, "hole_mass_mₑ": 5.1, "hole_masses_by_direction_mₑ": {"along b": 2.3, "along c": 7.1, "normal to the bc plane": "over 50"}, "hole_density_of_states_mass_mₑ": 12, "effective_density_of_valence_states_at_300_K_per_cm3": 1.1e+21, "valence_top_at": "near k = (0, 0.6, 0)", "distance_to_the_next_valence_band_eV": 0.0}, "structure": {"cell": {"a": 10.698, "b": 4.763, "c": 9.466, "beta": 97.92}, "sites": [["Rb", "4e", 0, 0.245, 0.25], ["I", "4c", 0.25, 0.25, 0], ["F", "8f", 0.0611, 0.2458, 0.9272], ["F", "8f", 0.2743, 0.4514, 0.3533]], "relaxed_in": "r²SCAN", "starting_structure": "a calculated one from the Alexandria database"}, "ground_state": {"method": "r²SCAN", "program": "dft", "energy_above_hull_meV_per_atom": 26, "magnetic_order": "none"}, "notes_on_the_results": {"notes": ["Holes, whose edge lies at a point near k = (0, 0.6, 0): 2.29 mₑ along b, 7.08 along c and 160 normal to the bc plane, with a harmonic mean of 5.13. Their density-of-states mass, with all bands and valleys, is 12.1 mₑ. At the edge's own wavevector, the next band lies 0.12 eV lower. Among the states within 0.1 eV of the edge, that vertical distance falls to zero.", "The remaining notes are on the crystal's structure and ground state.", "The crystal's relaxation moved far from the starting structure."]}, "run_times": {"this_property": ["r²SCAN single point with band energies, 5 runs (12 atoms, 50 k-points): from 7 s (bands at 69 k-points) to 29 s (bands at 263 k-points) on 16 vCPUs, summing to 66 s.", "BoltzTraP2, band interpolation and Boltzmann transport (12 atoms, 5 bands, 587 irreducible k-points): 5 s on 4 vCPUs (AMD EPYC).", "Together these used 18 vCPU-minutes."]}}